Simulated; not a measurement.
{"material": "Ruddlesden–Popper Ca₃Ti₂O₇, as a (001) film at +2% biaxial strain", "wanted": "its permittivity, soft modes and gap, as a capacitor's dielectric", "series": ["Ruddlesden–Popper A₃Ti₂O₇, as a (001) film at +2% biaxial strain: A changes", "Ruddlesden–Popper Caₙ₊₁TiₙO₃ₙ₊₁, as a (001) film at +2% biaxial strain: n changes", "Ruddlesden–Popper Ca₃Ti₂O₇, as a (001) film under biaxial strain: the strain changes", "Ruddlesden–Popper Ca₃M₂O₇, as a (001) film at +2% biaxial strain: M changes"], "method": "Plane-wave PAW DFT in VASP 6.6.1 (a patched build, r10), at 0 K and without spin, in a neutral periodic cell, Ca₆Ti₄O₁₄. It has a cutoff of 600 eV, mostly the GW potentials, a correction for Pulay stress, and 16 k-points, moved a quarter of a step off Γ. The learned potential PET-MAD searched for distortions from 33 shaken starts, and PBEsol relaxed its lowest 2 minima and went on from the lowest. Each functional relaxed the atoms and the lattice itself, and went on downhill wherever a vibration at Γ was unstable, alone or with a strain, whose stiffness was taken from the learned potential. So only distortions with this cell's period were tried. The film is a bulk cell with no surfaces, which can stretch and shear out of its plane. Its strain is counted from the stress-free cell's lattice in the same functional, made tetragonal at its own volume, and is positive in tension. Force constants are by central differences: along all 69 directions in PBEsol, and along the soft and polar ones (12 in r²SCAN+rVV10 and 11 in the LDA) in the others, with PBEsol's between the rest. Optical permittivities and Born charges are by perturbation theory, which VASP doesn't have for meta-GGAs. So each permittivity that is labelled r²SCAN+rVV10 has that functional's structure and forces, but PBEsol's optical part and Born charges on that structure. For fields of 1 MV/cm, the atoms are relaxed at fixed strain under the field's forces on their zero-field Born charges, with the symmetry that the field leaves. Gaps are on a finer mesh through Γ. A hybrid's is for the r²SCAN+rVV10 structure, as PBEsol's gap there plus the hybrid's change from it on a coarse mesh. The dielectric-dependent hybrid is PBE0 with its share of exact exchange set to 1 over PBEsol's mean optical permittivity there.", "definitions": "Permittivities are relative and at fixed strain, for one domain with classical ions at 0 K, and have no part from moving walls, hopping defects or carriers. a, b and c are the conventional axes of the ideal Ruddlesden–Popper structure, as this cell deforms them. Where it shears them, values along a, b and c are along the three perpendicular directions that lie nearest to them. A mean is a third of the trace. A numerical range is for every force constant being 0.1 eV/Å² stiffer or softer, and a permittivity is given as over a value where a direction that carries a dipole is too flat to resolve. The permittivity between two fields is the change in electric displacement over the change in field, each applied to the relaxed cell. An axis's soft mode is the lowest transverse vibration that gives at least a tenth of the ions' permittivity along it, or else the one that gives most. Where several give about a tenth, a slight change in the forces can change which that is. Even with no strain, a film's plane can split equal vibrations, and so their share. A negative frequency is an imaginary one. A polar distortion is one that allows a polarisation which the ions on their ideal sites wouldn't, and may be only a dopant's off-centring. Shifts are from the nearest ideal sites, less the anions' mean shift. Their polarisation has no part from the electrons, and includes that of the atoms that move around a dopant or vacancy, which isn't ferroelectricity. Space groups hold within 0.012 Å, and coordinations are Hoppe's effective ones. A cell's framework is the bonds of the cations on Ti's sites, up to 1.3 times each one's mean length. The cell counts as its phase while it keeps most of the ideal framework's bonds, gains few others, and keeps roughly its shape, so it may be tilted, distorted, or rebuilt around a dopant.", "known_errors": ["Against measurements, where the first method is judged by marks that were set beforehand. In these checks alone, a cell with any polar distortion counts as having a 1/ε of 0, since none of the measured crystals is ferroelectric.", "1/ε of titanates and KTaO₃ at room temperature, in r²SCAN+rVV10, PBEsol and the LDA: 5 values are off by a mean 46%, 61% and 32%, or with signs −43%, −61% and −12% (mark 20%). That misses. Scored again afterwards, with each polar cell's own permittivity: 5 values are off by a mean 36%, 42% and 32%, or with signs −33%, −41% and −12%.", "1/ε of rutile, titanates and BaZrO₃ under 50 K, in r²SCAN+rVV10, PBEsol and the LDA: 6 values are off by a mean 32%, 49% and 31%, or with signs −27%, −49% and −2.7% (mark 20%). That misses.", "1/ε between undoped oxides or their axes, in r²SCAN+rVV10, PBEsol and the LDA: 20 changes are off by 23%, 24% and 26% of their mean size (mark 50%); the sign is right in 20, 20 and 20 of 20 (mark 80%). That passes. Scored again afterwards, with each polar cell's own permittivity: 20 changes are off by 24%, 26% and 26% of their mean size; the sign is right in 20, 19 and 20 of 20.", "Whether a crystal, alloy or strained film is ferroelectric when cold, in r²SCAN+rVV10, PBEsol and the LDA: it's right in 17, 15 and 17 of 19 (mark 80%). That passes.", "Anatase's soft mode under strain, with no measurement on strained rutile, in r²SCAN+rVV10, PBEsol and the LDA: 3 changes are off by 113%, 121% and 62% of their mean size (mark 50%); the sign is right in 3, 3 and 3 of 3 (mark 100%). That misses.", "SrTiO₃'s permittivity between ±1 MV/cm at room temperature, from a fit that is probably extrapolated, and which of two directions in rutile a field lowers more, in r²SCAN+rVV10, PBEsol and the LDA: 1 value is off by 39%, 54% and 17%, or with signs 39%, 54% and 17% (mark 30%); the sign is right in 1, 1 and 1 of 1 (mark 100%). That misses.", "Undoped oxides' soft modes at room temperature, in r²SCAN+rVV10, PBEsol and the LDA: 11 values are off by a mean 17%, 27% and 15%, or with signs −14%, −27% and −9% (mark 15%). That misses.", "Lattice constants from rutile to RuO₂, IrO₂ and SnO₂, in r²SCAN+rVV10, PBEsol and the LDA: 6 changes are off by 10%, 17% and 16% of their mean size (mark 20%); the sign is right in 6, 6 and 6 of 6 (mark 100%). That passes.", "Undoped oxides' lattice constants at room temperature, in r²SCAN+rVV10, PBEsol and the LDA: 12 values are off by a mean 0.2%, 0.3% and 1.2%, or with signs −0.2%, −0.3% and −1.2% (mark 0.5%). That passes.", "Undoped oxides' optical permittivity, which for the first method is PBEsol's on its structure, in r²SCAN+rVV10, PBEsol and the LDA: 7 values are off by a mean 15%, 16% and 15%, or with signs 15%, 16% and 15% (mark 10%). That misses.", "Undoped oxides' gaps, mostly optical ones, in HSE06, the dielectric-dependent hybrid, r²SCAN+rVV10, PBEsol and the LDA: 18 values are off by a mean 8%, 6%, 29%, 42% and 40%, or with signs −2.6%, 3.0%, −29%, −42% and −40% (mark 10%); 11 changes are off by 38%, 20%, 38%, 48% and 43% of their mean size (mark 50%); the sign is right in 10, 11, 10, 9 and 10 of 11 (mark 80%). That passes.", "A ferroelectric cell's permittivity is that of one frozen domain. So a dopant or strain that makes it more polar can lower it here, and yet raise it at room temperature, by bringing the Curie point nearer. No such permittivity has a check against measurements.", "A finer k-mesh moved a soft mode's force constant by up to 0.1 eV/Å² in rutile, anatase and SrTiO₃, which is about 3% of a permittivity of 100, and 30% of one of 1,000. Equivalent axes can differ by as much. Four cases were repeated whole on finer meshes, which moved their gaps by under 1%.", "In the first 63 repeats in Quantum ESPRESSO, with other potentials, PBEsol's 1/ε differed by a median 3%. Soft crystals differed more: KTaO₃'s permittivity was about 330 here and 2,500 there, and BaO's 109 and 75.", "The learned potential slightly favours polar forms. Of the first 135 cells that were searched again from another seed, two ended lower, by 1 and 4 meV per formula unit. "], "doubts": ["Some of these results are doubtful; see the notes after them."], "static_permittivity_normal_to_the_film": {"r²SCAN+rVV10": 22.7, "PBEsol": 23.2, "LDA": 22.0}, "static_permittivity_along_a_b_c": {"r²SCAN+rVV10": [65.8, 65.8, 22.7], "PBEsol": [56.5, 56.5, 23.2], "LDA": [64.7, 64.7, 22.0]}, "mean_static_permittivity": {"r²SCAN+rVV10": 51.4, "PBEsol": 45.4, "LDA": 50.5}, "principal_static_permittivities": {"r²SCAN+rVV10": [22.7, 59.6, 72.0], "PBEsol": [23.2, 49.9, 63.1], "LDA": [22.0, 57.4, 72.0]}, "optical_permittivity_along_a_b_c": {"PBEsol on the r²SCAN+rVV10 structure": [5.29, 5.29, 5.17], "PBEsol": [5.22, 5.22, 5.13], "LDA": [5.35, 5.35, 5.21]}, "normal to the film": {"static_permittivity's_numerical_range": {"r²SCAN+rVV10": [22.4, 22.9], "PBEsol": [23.0, 23.5], "LDA": [21.8, 22.2]}, "permittivity_between_fields_of_±1_MV_per_cm": {"r²SCAN+rVV10": 22.7, "PBEsol": 23.2, "LDA": 22.0}, "polarisation_gained_in_each_field_uC_per_cm2": {"r²SCAN+rVV10": [1.92, 1.92], "PBEsol": [1.97, 1.97], "LDA": [1.86, 1.86]}, "energy_stored_in_each_field_J_per_cm3": {"r²SCAN+rVV10": [0.96, 0.96], "PBEsol": [0.99, 0.99], "LDA": [0.92, 0.92]}}, "soft_mode_along_a_b_c_per_cm": {"r²SCAN+rVV10": [127, 127, 211], "PBEsol": [141, 141, 203], "LDA": [143, 143, 211]}, "its_share_of_the_ions'_permittivity": {"r²SCAN+rVV10": [0.13, 0.13, 0.16], "PBEsol": [0.21, 0.21, 0.19], "LDA": [0.29, 0.29, 0.11]}, "the_cell's_lowest_and_highest_optical_vibration_per_cm": {"PBEsol": [106, 765]}, "gap_eV": {"r²SCAN+rVV10": 2.95, "PBEsol": 2.63, "LDA": 2.55, "HSE06": 4.15, "dielectric-dependent hybrid": 4.34}, "dielectric-dependent_hybrid's_share_of_exact_exchange": 0.191, "space_group": {"r²SCAN+rVV10": "Cmc2_1, with a polar distortion", "PBEsol": "Cmc2_1, with a polar distortion", "LDA": "Cmc2_1, with a polar distortion"}, "a_b_c_A": {"r²SCAN+rVV10": [3.9, 3.9, 19.004], "PBEsol": [3.903, 3.903, 18.915], "LDA": [3.862, 3.862, 18.722]}, "angles_deg": {"r²SCAN+rVV10": [90.0, 90.0, 90.0], "PBEsol": [90.0, 90.0, 90.0], "LDA": [90.0, 90.0, 90.0]}, "volume_per_formula_unit_A3": {"r²SCAN+rVV10": 144.54, "PBEsol": 144.09, "LDA": 139.64}, "mean_polar_shift_of_Ti_along_a_b_c_A": {"r²SCAN+rVV10": [0.091, -0.091, 0.0], "PBEsol": [0.105, -0.105, 0.0], "LDA": [0.085, -0.085, 0.0]}, "polarisation_of_the_ions'_shifts_by_formal_charges_uC_per_cm2": {"r²SCAN+rVV10": 21.2, "PBEsol": 24.1, "LDA": 21.0}, "mean_angle_at_the_anions_that_join_octahedra_deg": {"r²SCAN+rVV10": 156.6, "PBEsol": 155.8, "LDA": 155.5}, "as_a_film": {"normal_along_a_b_c": [0.0, 0.0, 1.0], "mean_stress_in_the_plane_GPa": {"r²SCAN+rVV10": 4.0, "PBEsol": 3.8, "LDA": 4.5}, "energy_over_the_stress-free_cell_meV_per_formula_unit": {"r²SCAN+rVV10": 78.3, "PBEsol": 75.5, "LDA": 86.1}}, "what_explains_them_in_r²SCAN+rVV10": {"by_element": {"Ca": {"mean_bond_A": 2.426, "shortest_bond_A": 2.264, "coordination": 6.6, "largest_shift_A": 0.3, "mean_PBEsol_born_charge_along_a_b_c_e": [2.39, 2.39, 2.59]}, "Ti": {"mean_bond_A": 1.955, "shortest_bond_A": 1.902, "coordination": 5.7, "largest_shift_A": 0.16, "mean_PBEsol_born_charge_along_a_b_c_e": [6.23, 6.23, 5.72]}, "O": {"largest_shift_A": 0.46, "mean_PBEsol_born_charge_along_a_b_c_e": [-2.8, -2.8, -2.75]}}, "framework's_bonds": {"ideal": 24, "lost": 0, "new": 0}, "valence_edge": {"over_the_mean_potential_at_the_oxygen_cores_eV": 121.77, "elements'_shares": {"O": 0.96}}, "conduction_edge": {"over_the_mean_potential_at_the_oxygen_cores_eV": 124.73, "elements'_shares": {"Ti": 0.9, "O": 0.07}}}, "changes": {"from": "Ruddlesden–Popper Ca₃Ti₂O₇, as a (001) film at 0% biaxial strain", "1000 over the static permittivity normal to the film": {"r²SCAN+rVV10": 5.5, "PBEsol": 5.7, "LDA": 5.1, "methods_agree_on_the_sign": "yes"}, "1000 over the mean static permittivity": {"r²SCAN+rVV10": 6.0, "PBEsol": 8.6, "LDA": 3.5, "methods_agree_on_the_sign": "yes"}, "the permittivity between fields of ±1 MV/cm normal to the film": {"r²SCAN+rVV10": -3.2, "PBEsol": -3.6, "LDA": -2.8, "methods_agree_on_the_sign": "yes"}, "the gap, in eV": {"r²SCAN+rVV10": 0.04, "PBEsol": 0.09, "LDA": 0.03, "HSE06": 0.05, "dielectric-dependent hybrid": 0.12, "methods_agree_on_the_sign": "yes"}}, "r²SCAN+rVV10_structure": {"cell_A": [[3.9, 3.9, 0.0], [3.9, -3.9, 0.0], [-1.95, -1.95, -9.502]], "fractional_positions": {"Ca": "0.1745 0.5406 0.3737; 0.9959 0.4677 0.0000; 0.6992 0.0406 0.3737; 0.3255 0.0406 0.6263; 0.5041 0.9677 0.0000; 0.8008 0.5406 0.6263", "Ti": "0.3999 0.5127 0.7993; 0.1001 0.0127 0.2007; 0.8994 0.0127 0.7993; 0.6006 0.5127 0.2007", "O": "0.0994 0.2790 0.7715; 0.1722 0.7790 0.7715; 0.3733 0.4710 0.6034; 0.3278 0.2790 0.2285; 0.6369 0.2095 0.8331; 0.1267 0.9710 0.3966; 0.7301 0.9710 0.6034; 0.0776 0.0068 0.0000; 0.4006 0.7790 0.2285; 0.6963 0.7095 0.8331; 0.8631 0.7095 0.1669; 0.8037 0.2095 0.1669; 0.7699 0.4710 0.3966; 0.4224 0.5068 0.0000"}}, "notes_on_the_results": {"doubts": ["In r²SCAN+rVV10, PBEsol and the LDA the cell is polar, so its permittivity may be a frozen ferroelectric's, and far from that at room temperature."]}, "run_times": ["a search with the learned potential PET-MAD, 2 runs (24 atoms): 65 to 198 s each on 16 vCPUs (AMD EPYC, Intel Xeon).", "PBEsol relaxation in VASP, 5 runs (24 atoms): 163 to 388 s each on 16 vCPUs (AMD EPYC).", "PBEsol forces on displaced atoms in VASP, 8 runs (24 atoms): 542 to 992 s each on 16 vCPUs (AMD EPYC, Intel Xeon).", "r²SCAN+rVV10 relaxation in VASP, 2 runs (24 atoms): 859 to 1,079 s each on 16 vCPUs (AMD EPYC).", "PBEsol permittivity and Born charges by perturbation theory in VASP, 3 runs (24 atoms): 1,151 to 2,050 s each on 16 vCPUs (AMD EPYC, Intel Xeon).", "r²SCAN+rVV10 forces on displaced atoms in VASP, 8 runs (24 atoms): 450 to 1,835 s each on 16 vCPUs (AMD EPYC, Intel Xeon).", "r²SCAN+rVV10 relaxation under constant forces in VASP (24 atoms): 1,094 s on 16 vCPUs (AMD EPYC).", "r²SCAN+rVV10 levels on a fine mesh in VASP (24 atoms): 243 s on 16 vCPUs (Intel Xeon).", "PBEsol relaxation under constant forces in VASP (24 atoms): 306 s on 16 vCPUs (AMD EPYC).", "PBEsol levels on a fine mesh in VASP, 3 runs (24 atoms): 101 to 188 s each on 16 vCPUs (AMD EPYC, Intel Xeon).", "LDA relaxation in VASP, 2 runs (24 atoms): 272 to 341 s each on 16 vCPUs (AMD EPYC).", "LDA forces on displaced atoms in VASP, 3 runs (24 atoms): 212 to 970 s each on 16 vCPUs (AMD EPYC).", "LDA permittivity and Born charges by perturbation theory in VASP (24 atoms): 1,481 s on 16 vCPUs (AMD EPYC).", "LDA relaxation under constant forces in VASP (24 atoms): 347 s on 16 vCPUs (AMD EPYC).", "LDA levels on a fine mesh in VASP (24 atoms): 130 s on 16 vCPUs (AMD EPYC).", "HSE06 single point in VASP, 2 runs (24 atoms): 724 to 780 s each on 32 vCPUs (AMD EPYC).", "dielectric-dependent hybrid single point in VASP (24 atoms): 478 s on 32 vCPUs (Intel Xeon)."]}